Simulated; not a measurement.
{"formula": "CdMnPuO6", "space_group": "P-31c", "property": "magnetic ordering temperature, exchange couplings and magnons", "method": {"name": "r²SCAN+U (U = 1.7 eV on Mn and 1 eV on Pu) fit to collinear orders' energies, with a classical Monte Carlo", "program": "The DFT code and UppASD 6.0.2", "known_error": "On oxides and fluorides with a U it was mostly too low, and came within a quarter of the measured ordering temperature for 7 of 9 in our first test but only 1 of 11 in a second, where it gave 0.1 to 2 times the measured one, and it was far too high for a ferromagnetic iodide."}, "notes": ["The couplings are from the energies of collinear orders, with the relaxed crystal held. 12 runs were made, in cells of up to 36 atoms. The k-meshes have 24 to 48 points.", "The Curie–Weiss temperature is much rougher than an ordering temperature, and can have the wrong sign where couplings compete.", "With a U the couplings and magnons may still be too strong. Classical spins order too low, which can hide that in the temperature.", "The remaining notes are on the crystal's structure and ground state.", "In our tests on oxides, the gap in r²SCAN with a U missed measured ones by 0.5 eV on average, and was about as often too wide as too narrow.", "With spin–orbit coupling a gap in r²SCAN+U is usually too narrow, so it needn't be nearer the real one than the gap without.", "r²SCAN+U can choose the wrong magnetic order, or give one to a crystal that really has none."], "caution": "The crystal's structure or ground state is in some doubt; see the notes after the results.", "values": {"curie_temperature_K": null}, "structure": {"cell": {"a": 5.242, "c": 9.512}, "sites": [["Cd", "2b", 0, 0, 0], ["Mn", "2c", "1/3", "2/3", 0.25], ["Pu", "2d", "2/3", "1/3", 0.25], ["O", "12i", 0.0227, 0.3713, 0.1395]], "relaxed_in": "r²SCAN+U (U = 1.7 eV on Mn and 1 eV on Pu)", "starting_structure": "a calculated one from the Alexandria database"}, "ground_state": {"method": "r²SCAN+U", "program": "dft", "energy_above_hull_meV_per_atom": 132, "magnetic_order": "ferromagnetic"}, "notes_on_the_results": {"notes": ["Because of the f moments of Pu, none of the figures below is given as a value.", "They are fitted to E = −Σ J e·e over pairs of unit vectors, so a positive J favours parallel spins. There are 7 couplings, out to 6.1 Å, which take in those of longer bonds. Of the couplings, 1 is too small to tell from none, and taken as none. The fit misses the energies by 0.26 meV per spin, where those energies span 65 meV per spin. The spins are Mn 3.0 and Pu 2.0 μB, by the orders' net moments. Spin–orbit coupling is left out, and the functional describes the f moments of Pu badly, so what follows may be far from the truth.", "The chief couplings in meV, each with the first atom's number of such neighbours: Mn–Pu +16.9 (3 at 3.03 Å), +0.31 (2 at 4.76 Å), +4.5 (3 at 6.05 Å); Mn–Mn −8.3 (6 at 5.24 Å), +0.23 (6 at 5.64 Å); Pu–Pu +0.8 (6 at 5.24 Å).", "All of one atom's couplings add up to: Mn +16.6, Pu +69.8 meV.", "Cooled in UppASD, the model ends in a spiral or canted state, 0.23 meV per spin below this order. That gain is only 1.1% of the cooled state's energy. In that state the Mn–Pu pairs at 3.03 Å that are parallel in this order have a mean cosine of +0.89, and the Mn–Mn pairs at 5.24 Å that are parallel in this order have a mean cosine of +0.68. That is so near to this order that it counts as the same.", "In a classical Monte Carlo (UppASD) it orders at 88 K, against 187 K in mean field. Couplings that oppose this order cancel 37% of those that favour it. The Monte Carlo's figure is sensitive to errors in that share. The Curie–Weiss temperature is +108 K for these classical spins.", "Since this order isn't stable in the model, it has no magnons.", "With the same couplings, quantum spins that all had one S would have mean-field and Curie–Weiss temperatures (S + 1)/S times as large as these classical ones. But the model's moments differ in size, and if the real spins do too, no such factor holds.", "The remaining notes are on the crystal's structure and ground state.", "The ground state's moments on plutonium are the spins alone, without the orbital moments that spin–orbit coupling brings. The real moments on plutonium, and their order, may be quite different, or they may vanish."]}, "run_times": {"this_property": ["r²SCAN+U single point, 5 runs (18 atoms, 48 k-points, spin-polarised): 15 to 27 s each on 4 vCPUs (AMD EPYC), summing to 1.8 min.", "r²SCAN+U single point, 7 runs (36 atoms, 24 k-points, spin-polarised): 21 s to 2.2 min each on 16 vCPUs (AMD EPYC), summing to 8.2 min.", "UppASD, classical Heisenberg Monte Carlo temperature scan with the model's ground state (4 spins and 34 couplings per cell, supercells of some thousands of spins): 45 s on 16 vCPUs (AMD EPYC).", "Together these used 2.5 vCPU-hours."]}}